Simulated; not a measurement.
{"formula": "CdAl2Te4", "space_group": "I-4", "property": "relaxed structure and formation energy", "method": {"name": "r²SCAN+rVV10", "program": "dft", "known_error": "On compounds with a large volume per atom in our tests, it missed measured formation enthalpies by 0.06 eV per atom and volumes by 1.7% on average. Its competing phases and elements may have used any of our builds. Put on one zero, their energies agreed within 0.13 meV per atom in nine of ten, but about one magnetic run in fifty ended in another state."}, "notes": ["A learned potential took the relaxation's first steps, and DFT finished it. No distortion of lower symmetry was looked for, except any that an order of spins or orbitals brings, so the crystal may be unstable against one.", "The values with spin–orbit coupling rest on a further run, with no atom moved. All the others leave it out.", "The hull is built from a list of measured and predicted phases of these elements, in the same method. Most of those were relaxed by a learned potential and then loosely by DFT, which in a few left the potential's cell as it was.", "A label such as Al1 counts that element's sites, in the structure's order.", "The formation energy is relative to hcp Cd, fcc Al and trigonal Te.", "Our list of phases has no other structure of this formula, so none was compared.", "The gap in r²SCAN+rVV10 is typically 20 to 30% too narrow, by our tests.", "With spin–orbit coupling a gap in r²SCAN+rVV10 is usually too narrow, so it needn't be nearer the real one than the gap without."], "structure": {"cell": {"a": 6.193, "c": 11.782}, "sites": [["Cd", "2a", 0, 0, 0], ["Al", "2b", 0, 0, 0.5], ["Al", "2c", 0, 0.5, 0.25], ["Te", "8g", 0.2261, 0.2455, 0.6378]], "relaxed_in": "r²SCAN+rVV10", "before_relaxation": {"source": "a calculated one from the Materials Project", "space_group": "I-4", "cell": {"a": 6.245, "c": 11.878}, "sites": [["Cd", "2a", 0, 0, 0], ["Al", "2b", 0, 0, 0.5], ["Al", "2c", 0, 0.5, 0.25], ["Te", "8g", 0.2287, 0.2419, 0.6366]]}}, "values": {"formation_energy_eV_per_atom": -0.554, "energy_above_hull_meV_per_atom": 0, "cohesive_energy_eV_per_atom": 3.25, "band_gap_eV": 2.22, "gap_is_direct": true, "least_direct_gap_eV": 2.22, "density_g_per_cm3": 4.97, "volume_Å3_per_atom": 32.27, "magnetic_order": "none", "formation_energy_with_spin_orbit_eV_per_atom": -0.545, "band_gap_with_spin_orbit_eV": 1.96, "least_direct_gap_with_spin_orbit_eV": 1.96, "dimensions_of_bonding": 3, "is_polar": false, "nearest_neighbours_Å": {"Al–Te": 2.63, "Cd–Te": 2.83}, "neighbours": {"Cd": "4 Te at 2.83 Å [CdTe₄ tetrahedron]", "Al1": "4 Te at 2.63 Å [AlTe₄ tetrahedron, angles 104 to 112°]", "Al2": "4 Te at 2.63 Å [AlTe₄ tetrahedron, angles 105 to 120°]", "Te": "2 Al at 2.63 Å and 1 Cd at 2.83 Å"}, "lowest_mixture_of_other_formulas": [{"formula": "CdAl6Te10", "space_group": "C2", "share_of_atoms": 0.809, "formation_energy_eV_per_atom": -0.532, "structure_is_by_analogy": true}, {"formula": "CdTe", "space_group": "F-43m", "share_of_atoms": 0.191, "formation_energy_eV_per_atom": -0.517, "structure_is_from": "the Materials Project"}], "energy_above_that_mixture_meV_per_atom": -26}, "measured": ["Measured: density 5.1 g/cm³ (defect chalcopyrite, structure uncertain).", "Measured: density 5.1 g/cm³ (defect chalcopyrite, structure assignment uncertain)."], "notes_on_the_results": {"notes": ["Through its 4 Te, Cd shares corners with 8 Al. Through its 4 Te, each Al shares corners with 4 Cd and 4 Al (Al–Te–Al 109°).", "The relaxed crystal is itself among the listed phases, one from the Materials Project, and the Materials Project or the COD lists a sample in its space group.", "No moments survive from a start with parallel spins.", "The band gap is direct, at Γ."]}, "run_times": {"relaxation_and_ground_state": ["r²SCAN+rVV10 single point, 3 runs (7 atoms): from 7 s (32 k-points) to 14 s (36 k-points, spin-polarised) on 4 vCPUs (Intel Xeon), summing to 34 s.", "r²SCAN+rVV10 relaxation (7 atoms, 36 k-points, 5 steps): 20 s on 4 vCPUs (Intel Xeon Platinum 8259CL).", "r²SCAN+rVV10 single point with band energies, 2 runs (7 atoms, 4×4×4 k-mesh): 20 s (bands at 26 k-points) and 25 s (bands at 62 k-points) on 4 vCPUs (Intel Xeon).", "r²SCAN+rVV10+SOC single point with band energies (7 atoms, 32 k-points, bands at 8 k-points): 8 s on 16 vCPUs (AMD EPYC).", "r²SCAN+rVV10+SOC single point with band energies (7 atoms, 32 k-points, with a search for the band edges over many further k-points): 24 s on 4 vCPUs (Intel Xeon 6975P-C).", "Together these used 10 vCPU-minutes."]}}